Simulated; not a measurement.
{"formula": "LiYSe2", "space_group": "R-3m", "property": "Seebeck coefficient against doping and temperature", "of": {"carriers": "holes"}, "method": {"name": "Boltzmann equation at a constant relaxation time, on r²SCAN's bands with spin–orbit coupling", "program": "The DFT code and BoltzTraP2 26.3.1", "known_error": "In our only tests with gaps over 1 eV in r²SCAN, on three oxides and TiCoSb, whose gaps reach 2.2 eV, it fell short of all 14 measured coefficients, typically by a third."}, "notes": ["BoltzTraP2 interpolated the bands from 272 k-points that symmetry leaves distinct, and misses further points near the edges by about 1 meV.", "Each mass is that of one parabolic band with as many holes and the same conductivity or Seebeck coefficient.", "The values without an axis are for grains of all orientations side by side.", "While one sign of carrier conducts, the coefficient depends on how the relaxation time changes with energy, and not on its length. The second set of values has scattering in proportion to the density of states, which in doped crystals missed measurements by more, nearly always falling short, and sometimes had the wrong sign.", "The highest power factor is sought among the dopings of 10¹⁷ to 10²¹ per cm³ that give the coefficient the carriers' own sign, and leave the Fermi level within 0.5 eV of the gap.", "Doping only moves the Fermi level in the static crystal's bands, which is crude at 10²¹ per cm³. Phonon drag and polarons are left out, and whether the crystal can be so doped or so heated isn't calculated.", "The remaining notes are on the crystal's structure and ground state.", "The gap in r²SCAN is typically 20 to 30% too narrow, by our tests."], "caution": "Some of these results are doubtful; see the notes after them.", "values": {"net_doping_per_cm3": [1e+18, 1e+19, 1e+20, 1e+21], "seebeck_coefficient_microvolt_per_K": {"300 K": [516, 320, 144, 43], "600 K": [616, 418, 229, 83], "900 K": [675, 477, 284, 119]}, "seebeck_coefficient_with_scattering_by_density_of_states_microvolt_per_K": {"300 K": [460, 267, 99, 20], "600 K": [555, 358, 172, 42], "900 K": [610, 413, 221, 64]}, "seebeck_coefficient_by_axis_microvolt_per_K": {"a": {"300 K": [560, 363, 182, 51], "600 K": [659, 461, 266, 95], "900 K": [710, 512, 314, 133]}, "c": {"300 K": [496, 300, 119, 26], "600 K": [580, 383, 193, 57], "900 K": [634, 436, 243, 88]}}, "conductivity_over_relaxation_time_1e18_per_ohm_m_s": {"300 K": [0.034, 0.34, 3.2, 27], "600 K": [0.031, 0.31, 3.0, 27], "900 K": [0.029, 0.29, 2.8, 25]}, "conductivity_over_relaxation_time_by_axis_1e18_per_ohm_m_s": {"a": {"300 K": [0.016, 0.16, 1.9, 28], "600 K": [0.021, 0.21, 2.2, 27], "900 K": [0.023, 0.24, 2.4, 26]}, "c": {"300 K": [0.07, 0.69, 5.8, 27], "600 K": [0.051, 0.51, 4.6, 26], "900 K": [0.04, 0.4, 3.7, 24]}}, "undoped_seebeck_coefficient_microvolt_per_K": {"900 K": -377}, "undoped_seebeck_coefficient_with_scattering_by_density_of_states_microvolt_per_K": {"900 K": -426}, "undoped_seebeck_coefficient_by_axis_microvolt_per_K": {"a": {"900 K": -540}, "c": {"900 K": -57}}, "undoped_conductivity_over_relaxation_time_1e18_per_ohm_m_s": {"900 K": 8.3e-05}, "undoped_conductivity_over_relaxation_time_by_axis_1e18_per_ohm_m_s": {"a": {"900 K": 8.2e-05}, "c": {"900 K": 8.4e-05}}, "undoped_carriers_of_each_sign_per_cm3": {"900 K": 1000000000000000.0}, "fermi_level_below_the_valence_band_top_eV": {"300 K": [-0.09, -0.03, 0.05, 0.26], "600 K": [-0.24, -0.12, 0.01, 0.24], "900 K": [-0.41, -0.23, -0.04, 0.22]}, "conductivity_mass_in_electron_masses": {"300 K": [0.83, 0.84, 0.88, 1.0], "600 K": [0.91, 0.91, 0.93, 1.1], "900 K": [0.97, 0.98, 0.99, 1.1]}, "seebeck_mass_in_electron_masses": {"300 K": [1.2, 1.2, 1.2, 1.4], "600 K": [1.3, 1.3, 1.3, 1.4], "900 K": [1.4, 1.4, 1.4, 1.5]}, "highest_power_factor_over_relaxation_time_1e10_W_per_m_K2_s": {"300 K": 6.8, "600 K": 20, "900 K": 36}, "doping_at_that_power_factor_per_cm3": {"300 K": 2e+20, "600 K": 4e+20, "900 K": 7e+20}, "seebeck_coefficient_at_that_power_factor_microvolt_per_K": {"300 K": 103, "600 K": 128, "900 K": 137}, "gap_of_these_bands_eV": 1.89}, "structure": {"cell": {"a": 4.063, "c": 19.479}, "sites": [["Li", "3a", 0, 0, 0], ["Y", "3b", 0, 0, 0.5], ["Se", "6c", 0, 0, 0.2506]], "relaxed_in": "r²SCAN", "starting_structure": "a calculated one from the Materials Project"}, "ground_state": {"method": "r²SCAN", "program": "dft", "energy_above_hull_meV_per_atom": 0, "magnetic_order": "none"}, "notes_on_the_results": {"notes": ["The bands have a gap of 1.89 eV, against a gap of 1.99 eV without spin–orbit coupling.", "Within 0.3 eV of their top, the valence bands have maxima at Γ (one valley) and at Γ (one valley, 0.08 eV lower).", "The undoped values hang on the gap, and the coefficient above all on the assumption that electrons and holes have the same relaxation time. At 900 K they hold only for a perfect crystal, since a real one's defects can outnumber so few carriers. At 900 K the coefficient can be tens of μV/K off, since the sums count no state over 18 kT from the Fermi level. At 300 and 600 K the gap is too wide for the sums to give them.", "The remaining notes are on the crystal's structure and ground state.", "Learned potentials relaxed some other structures of this formula and put them higher, and DFT didn't calculate them, so one may still be lower."]}, "run_times": {"this_property": ["r²SCAN+SOC single point with band energies (4 atoms, 108 k-points, bands at 58 k-points): 16 s on 4 vCPUs (Intel Xeon).", "r²SCAN+SOC single point with band energies, 2 runs (4 atoms, 108 k-points): 7 s (bands at 137 k-points) and 7 s (bands at 117 k-points) on 16 vCPUs (AMD EPYC).", "BoltzTraP2, band interpolation and Boltzmann transport (4 atoms, 4 bands, 272 irreducible k-points): 5 s on 4 vCPUs (AMD EPYC).", "BoltzTraP2, band interpolation and search for valleys (4 atoms, 4 bands, 272 irreducible k-points): 3 s on 4 vCPUs (AMD EPYC).", "Together these used 5.3 vCPU-minutes."]}}